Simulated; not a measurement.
{"formula": "Ba5P4", "space_group": "Cmce", "property": "effective masses", "method": {"name": "HSE06 with spin–orbit coupling for the holes and without phonons, as the bare bands' conductivity masses, averaged over each edge's carriers at 300 K", "program": "dft", "known_error": "In our tests on 15 crystals without moments and with gaps over 1 eV, HSE06's electron masses were typically 10% from the measured ones, while holes' are less sure."}, "notes": ["Coordinates of k are in the reciprocal axes of the conventional cell.", "The remaining notes are on the crystal's structure and ground state.", "The gap in r²SCAN+rVV10 is typically 20 to 30% too narrow, by our tests."], "values": {"electron_mass_mₑ": 2.0, "electron_mass_in_the_lightest_direction_mₑ": 1.3, "electron_mass_in_the_heaviest_direction_mₑ": 7.8, "electron_density_of_states_mass_mₑ": 5.6, "effective_density_of_conduction_states_at_300_K_per_cm3": 3.3e+20, "hole_mass_mₑ": 0.81, "hole_mass_in_the_lightest_direction_mₑ": 0.44, "hole_mass_in_the_heaviest_direction_mₑ": 5.1, "hole_density_of_states_mass_mₑ": 1.0, "effective_density_of_valence_states_at_300_K_per_cm3": 2.5e+19}, "structure": {"cell": {"a": 16.523, "b": 8.345, "c": 8.428}, "sites": [["Ba", "4a", 0, 0, 0], ["Ba", "16g", 0.1472, 0.1687, 0.3358], ["P", "8d", 0.1976, 0, 0], ["P", "8f", 0, 0.0976, 0.5962]], "relaxed_in": "r²SCAN+rVV10", "starting_structure": "a calculated one from the Materials Project"}, "ground_state": {"method": "r²SCAN+rVV10", "program": "dft", "energy_above_hull_meV_per_atom": 0, "magnetic_order": "none"}, "notes_on_the_results": {"notes": ["Electrons at 300 K, from the DFT code's levels in HSE06, without spin–orbit coupling, which in r²SCAN hardly moves the levels near the edge. The sums are on a k-mesh of 3,072 points, which is filled where there are carriers. HSE06's levels were found at 353 distinct points, and give a gap of 1.52 eV. The electrons lie in four valleys near k = (0, 0.47, 0.11).", "Over all their valleys, the conductivity mass is 1.26 mₑ along b, 1.77 along c and 7.83 along a, with a harmonic mean of 2.02. The density-of-states mass is 5.59 mₑ, and so the complexity factor is 4.6, which is that mass over the conductivity mass's harmonic mean in all three directions, both unrounded, to the power 3/2. Somewhere among the calculated states within 0.1 eV of the edge, the band meets the next.", "The sums are corrected by the error that their k-mesh leaves in r²SCAN, which changes the mean mass by 7%.", "Holes at 300 K, from the DFT code's levels in HSE06, with spin–orbit coupling. The sums are on a k-mesh of 576 points, which is filled where there are carriers. HSE06's levels were found at 17 distinct points, and give a gap of 1.54 eV. The holes lie in one valley at Γ. Another maximum is 0.21 eV further from the gap, in two valleys at the zone-boundary point k = (0.5, 0.5, 0.5).", "Over all their valleys, the conductivity mass is 0.44 mₑ along c, 0.82 along b and 5.06 along a, with a harmonic mean of 0.81. The density-of-states mass is 1.00 mₑ, and so the complexity factor is 1.4, which is that mass over the conductivity mass's harmonic mean in all three directions, both unrounded, to the power 3/2. Among the calculated states within 0.1 eV of the edge, the next band lies at least 0.36 eV lower at the same wavevector."]}, "run_times": {"this_property": ["HSE06 single point with band energies, 25 runs (18 atoms, 36 k-points): from 93 s (bands at 3 k-points) to 16 min (bands at 17 k-points) on 32 vCPUs (AMD EPYC), summing to 2.2 h.", "r²SCAN single point with band energies, 16 runs (18 atoms, 3×3×3 k-mesh): from 3 s (bands at 2 k-points) to 20 s (bands at 80 k-points) on 32 vCPUs, summing to 2.7 min.", "r²SCAN+SOC single point with band energies, 8 runs (18 atoms, 3×3×3 k-mesh): from 33 s (bands at 17 k-points) to 1.7 min (bands at 20 k-points) on 32 vCPUs, summing to 8.4 min.", "HSE06+SOC single point with band energies, 2 runs (18 atoms, 6 k-points): 7.1 min (bands at 3 k-points) and 22 min (bands at 15 k-points) on 32 vCPUs (AMD EPYC).", "Together these used 92 vCPU-hours."]}}